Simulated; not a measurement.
{"material": "amorphous HfO₂", "defect": "interstitial K", "method": "These results are calculated by density functional theory, in the hybrid HSE06 unless a key names another functional. The film is modelled by 6 periodic cells, with no surface, which were chosen from 12 for a low energy and a wide gap. First the learned potential PET-MAD-S 1.6 quenched them from the melt at about 70 K/ps, with springs to keep hot anions from pairing. r²SCAN then aged each by keeping whichever of over 100 local disturbances lowered it, and r²SCAN+rVV10 relaxed it to zero stress. Plain r²SCAN then relaxed its atoms once more. Each site is a random hollow of a cell. The film only relaxes about the defect, and isn't melted or annealed with it, so an impurity that was there during growth may be bonded otherwise. The search can move the defect by a bond or more, and to another place at each charge. Our plane-wave PAW DFT code relaxed each charge at fixed volume and spin, first in r²SCAN (500 eV) from distorted starts and from the neighbouring charges' structures, and then in HSE06 (450 eV) from the best of those, at Γ. Spin–orbit coupling and zero-point motion are left out. Charged cells have Kumagai and Oba's correction, and vertical levels that of Gake et al., both in our own code, with the film's dielectric constants from perturbation theory in r²SCAN, at Γ in one to three of its cells.", "known_error": "In our tests, mostly on vacancies, H and main-group guests in oxides and nitrides, a site's thermodynamic level in HSE06 moved by 0.05 eV in VASP at the same structures (root mean square), by 0.2 in a cell four times as large, and by 0.2 with 60% more starts, which moved a mean of six sites by 0.1. Most hardly moved, and a few by 1 eV or more. Those starts moved HSE06's vertical levels by 0.4 eV, and formation energies in both HSE06 and r²SCAN by 0.2, apart from two sites in Si₃N₄. Where we compared them, HSE06's gaps of such cells lay from about 1.5 eV under measured ones (SiO₂ and AlN) to about 1 over (Nb₂O₅), so whether a level near an edge is in a real film's gap isn't settled.", "check_against_measurements": "In HSE06, eleven vertical levels in amorphous oxides were 0.9 eV from measured absorption, photoemission and detrapping energies (root mean square), which misses our bar of 0.6, though an absorption also has the attraction that these leave out. The error in a change was 1.2 eV, against 2.1 for predicting none. HSE06's thermodynamic levels in two silicate glasses failed against redox potentials in melts: under 80% of pairs were in order, and changes were worse than predicting none. A melt compensates each charge and these cells don't, and the errors follow the defect's charge, by about 1 eV for each unit.", "definitions": "A level is the Fermi level at which two relaxed charges are equal in energy, whatever barrier lies between them. A vertical level keeps the atoms of its first charge, and has no attraction between electron and hole. Each method's edges are its own highest filled and lowest empty levels of the same cell with nothing added. They can be tail states, and they and the film's own traps can lie on the miscoordinated atoms that a fast quench leaves. U is the level at which a charge gains an electron less that at which it loses one. It is given only at sites where every carrier is on or beside the defect, and the spin on the K changes in both steps with no bond between anions made or broken, so its mean needn't be the difference of the mean levels. A carrier counts as spread if under about half of it lies in a sphere of 15 atoms' volume. So small a cell can't hold a shallow, hydrogen-like state. A state with no unpaired electron is spin-restricted. Each method has its own state of each charge, which is the lowest that it found, except that one with a spread carrier has to be 0.7 eV lower to count, and one with a carrier trapped elsewhere 0.5 eV. Charges that weren't tried can be lower, as the film itself can trap further carriers. A bond is any contact within 0.45 Å of the covalent radii's sum that no third atom bridges at over 80°. Formation energies have the Fermi level at the method's own valence edge, and exchange atoms with bcc K. They leave out what the glass itself gained, where undoing the defect shows a gain. If the K held all the change, its formal valence would be the charge. An atom's spin or share is that in its Voronoi cell.", "charges_tried": ["+1", "0"], "site": "4 of 6", "place_angstrom": [3.16, 1.09, 4.11], "the_host_cells_atoms_by_number_of_bonds_in_r2scan": {"Hf": {"5": 1, "6": 12, "7": 23}, "O": {"2": 1, "3": 48, "4": 23}}, "structure_before_relaxing_made_from_the_r2scan_host": {"lattice_angstrom": [[10.731, 0.354, -0.204], [0.352, 11.184, -0.263], [-0.196, -0.263, 11.079]], "positions_angstrom": {"Hf1": [8.15, 4.39, 10.36], "Hf2": [6.52, 8.17, 0.96], "Hf3": [5.05, 9.75, 4.28], "Hf4": [5.68, 4.62, 1.51], "Hf5": [9.13, 2.59, 6.93], "Hf6": [9.93, 0.0, 9.22], "Hf7": [9.82, 0.9, 3.98], "Hf8": [9.76, 9.43, 1.29], "Hf9": [4.0, 7.22, 2.78], "Hf10": [4.37, 0.43, 7.4], "Hf11": [1.1, 4.89, 3.71], "Hf12": [6.21, 9.71, 9.57], "Hf13": [2.88, 9.16, 7.96], "Hf14": [6.88, 1.65, 9.15], "Hf15": [8.8, 4.62, 2.67], "Hf16": [0.75, 5.02, 8.54], "Hf17": [2.84, 2.95, 1.49], "Hf18": [4.22, 3.53, 9.6], "Hf19": [8.93, 1.56, 1.19], "Hf20": [5.09, 0.73, 1.25], "Hf21": [7.72, 10.66, 6.11], "Hf22": [0.79, 6.07, 0.69], "Hf23": [3.02, 6.62, 5.92], "Hf24": [1.5, 8.84, 3.81], "Hf25": [3.48, 6.77, 10.52], "Hf26": [1.32, 0.41, 6.57], "Hf27": [8.81, 7.66, 9.38], "Hf28": [3.44, 3.35, 5.3], "Hf29": [8.58, 8.11, 4.08], "Hf30": [6.67, 1.88, 3.67], "Hf31": [6.2, 4.93, 4.94], "Hf32": [9.03, 5.56, 6.01], "Hf33": [1.25, 0.03, 1.23], "Hf34": [10.7, 8.42, 6.75], "Hf35": [1.67, 1.64, 9.66], "Hf36": [5.88, 6.75, 8.15], "O37": [5.63, 9.95, 0.49], "O38": [5.1, 6.67, 1.01], "O39": [7.47, 6.11, 9.5], "O40": [10.81, 1.42, 2.28], "O41": [2.19, 3.48, 8.79], "O42": [7.95, 0.95, 5.09], "O43": [9.07, 11.05, 2.36], "O44": [10.54, 1.93, 5.62], "O45": [8.76, 2.49, 3.21], "O46": [7.03, 6.04, 6.59], "O47": [2.13, 6.72, 3.82], "O48": [0.91, 9.97, 7.49], "O49": [4.83, 2.74, 2.04], "O50": [7.5, 5.55, 1.09], "O51": [7.88, 6.13, 4.14], "O52": [3.53, 10.28, 5.97], "O53": [2.49, 0.38, 8.3], "O54": [5.38, 7.78, 9.98], "O55": [5.5, 0.1, 5.78], "O56": [1.67, 4.58, 1.75], "O57": [1.22, 2.21, 0.44], "O58": [6.34, -0.13, 8.14], "O59": [2.55, 7.16, 1.2], "O60": [5.06, 2.26, 8.2], "O61": [8.18, 8.28, 2.1], "O62": [4.12, 7.58, 7.42], "O63": [6.98, 1.55, 1.65], "O64": [10.22, 4.3, 7.11], "O65": [2.44, 3.2, 3.6], "O66": [2.91, 1.73, 6.24], "O67": [9.73, 9.28, 8.5], "O68": [1.78, 5.71, 10.11], "O69": [10.23, 11.03, 0.0], "O70": [3.05, 0.75, 1.72], "O71": [9.72, 6.76, 7.74], "O72": [7.91, 3.78, 5.74], "O73": [10.1, 5.19, 10.02], "O74": [3.5, 1.85, 10.62], "O75": [8.49, 0.78, 7.7], "O76": [9.36, 9.54, 5.64], "O77": [4.84, 5.41, 3.28], "O78": [4.58, 10.01, 8.48], "O79": [1.73, 8.3, 5.84], "O80": [1.09, 10.66, 4.57], "O81": [3.34, 9.27, 3.18], "O82": [6.86, 3.97, 3.11], "O83": [3.91, 4.5, 0.41], "O84": [5.89, 0.49, 10.49], "O85": [5.64, 8.46, 2.71], "O86": [1.08, 9.51, 1.84], "O87": [5.39, 2.95, 4.89], "O88": [10.1, 4.61, 4.29], "O89": [6.19, 3.38, 10.49], "O90": [7.15, 8.39, 8.21], "O91": [10.33, 7.99, -0.09], "O92": [2.65, 8.36, 9.71], "O93": [4.42, 7.64, 4.81], "O94": [6.98, 9.12, 4.89], "O95": [10.78, 1.75, 8.21], "O96": [1.06, -0.29, 10.27], "O97": [4.49, 5.06, 6.08], "O98": [8.91, 12.51, 9.95], "O99": [8.02, 9.16, -0.31], "O100": [4.52, 5.47, 9.13], "O101": [-0.42, 8.39, 3.39], "O102": [1.52, 6.6, 7.56], "O103": [5.43, 0.21, 3.24], "O104": [2.0, 4.79, 5.6], "O105": [8.94, 3.34, 11.97], "O106": [10.29, 6.02, 2.15], "O107": [8.04, 3.32, 8.59], "O108": [10.03, 7.14, 5.25], "K109": [3.16, 1.09, 4.11]}}, "gap_in_hse06_ev": 5.55, "gap_in_r2scan_ev": 4.42, "levels": [{"charges": "+1/0", "above_valence_edge_in_hse06_ev": 4.78, "below_conduction_edge_in_hse06_ev": 0.77, "above_valence_edge_in_r2scan_ev": 3.96, "notes_on_hse06": ["Here a carrier lies mainly on the film's atoms beyond the defect's first neighbours at charge 0, in a trap that the film has anyway or that the defect made."]}], "states_in_hse06": [{"charge": "+1", "unpaired_electrons": 0, "lowest_of_the_charges_tried_at_fermi_levels": "below 4.78 eV", "formation_energy_in_r2scan_ev": -3.15, "correction_included_in_hse06_ev": 0.29, "bonds_of_the_added_K": "O at 2.40, O at 2.55, O at 2.63, O at 2.63, O at 2.64, O at 2.65, O at 2.83 Å", "unpaired_electrons_tried_in_either_method": [0], "starts": {"HSE06": 1, "r²SCAN": 7}, "largest_force_ev_per_angstrom": 0.018, "relaxed_positions_of_atoms_that_moved_over_0.15_angstrom": {"Hf3": [5.09, 9.47, 4.45], "O70": [3.06, 0.74, 1.56], "K109": [2.96, 0.65, 3.95]}}, {"charge": "0", "unpaired_electrons": 1, "carriers": "some trapped elsewhere in the film", "lowest_of_the_charges_tried_at_fermi_levels": "above 4.78 eV", "formation_energy_in_r2scan_ev": 0.81, "bonds_of_the_added_K": "O at 2.40, O at 2.53, O at 2.61, O at 2.62, O at 2.66, O at 2.68, O at 2.82, O at 3.13 Å", "atoms_with_most_spin": [{"atom": "Hf14", "spin": 0.28, "from_the_added_atom_angstrom": 6.5, "bonds": "O at 2.05, O at 2.08, O at 2.09, O at 2.13, O at 2.15, O at 2.26, O at 2.75 Å"}, {"atom": "Hf5", "spin": 0.26, "from_the_added_atom_angstrom": 5.9, "bonds": "O at 2.08, O at 2.09, O at 2.10, O at 2.11, O at 2.12, O at 2.34, O at 2.65 Å"}], "unpaired_electrons_tried_in_either_method": [1], "starts": {"HSE06": 2, "r²SCAN": 14}, "largest_force_ev_per_angstrom": 0.028, "relaxed_positions_of_atoms_that_moved_over_0.15_angstrom": {"Hf3": [5.08, 9.44, 4.5], "Hf5": [8.99, 2.51, 6.93], "Hf26": [1.2, 0.43, 6.69], "O70": [3.05, 0.75, 1.56], "O75": [8.77, 0.51, 7.57], "O94": [7.03, 9.01, 4.98], "O103": [5.47, 0.34, 3.18], "K109": [2.99, 0.61, 3.95]}}]}